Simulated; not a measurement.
{"formula": "La2BiCuS5", "space_group": "Pnma", "property": "electronic permittivity and Born charges", "method": {"name": "HSE06 perturbation theory, with the ions held, on the structure from r²SCAN", "program": "dft", "known_error": "In our tests of HSE06 on 19 crystals without moments, the electronic permittivity was typically 2% from the measured one, and at worst 35% too low."}, "notes": ["The indices and the reflectance, at normal incidence, hold well below the gap and above the vibrations, and the polarisability is by Clausius and Mossotti's relation. A single permittivity is a mean over directions, and the single index and the reflectance follow from the mean electronic permittivity. The principal indices are listed lowest first, and the birefringence is their spread.", "Tensors have x along a and y in the plane of a and b, and a Born tensor is that of the atom at its site's listed position, with a row for each direction of the field. An element's sites are numbered in the structure's order.", "The structure's stability wasn't tested in HSE06.", "The values leave out spin–orbit coupling.", "The remaining notes are on the crystal's structure and ground state.", "r²SCAN puts Cu's and Ag's filled d levels too high, so such a compound's gap is typically 0.6 to 1.1 eV too narrow, and can close."], "caution": "Some of these results are doubtful; see the notes after them.", "structure": {"cell": {"a": 12.06, "b": 3.998, "c": 17.075}, "sites": [["La", "4c", 0.0352, 0.25, 0.1733], ["La", "4c", 0.3741, 0.25, 0.0971], ["Bi", "4c", 0.2996, 0.25, 0.8629], ["Cu", "4c", 0.4099, 0.25, 0.4972], ["S", "4c", 0.0102, 0.25, 0.7017], ["S", "4c", 0.0854, 0.25, 0.9262], ["S", "4c", 0.106, 0.25, 0.4687], ["S", "4c", 0.2624, 0.25, 0.2655], ["S", "4c", 0.3087, 0.25, 0.6095]], "relaxed_in": "r²SCAN", "starting_structure": "a calculated one from the Materials Project"}, "values": {"electronic_permittivity": 8.51, "refractive_index": 2.92, "principal_refractive_indices": [2.842, 2.947, 2.961], "birefringence": 0.119, "reflectance_below_the_gap": 0.24, "electronic_polarisability_Å3_per_formula_unit": 35.1, "electronic_permittivity_tensor": [[8.77, 0, 0], [0, 8.69, 0], [0, 0, 8.08]], "born_charges_e": [{"site": "La1", "mean": 4.17, "tensor": [[3.74, 0, 0.53], [0, 4.49, 0], [0.54, 0, 4.28]]}, {"site": "La2", "mean": 4.44, "tensor": [[4.71, 0, 0.12], [0, 4.1, 0], [-0.58, 0, 4.52]]}, {"site": "Bi", "mean": 5.19, "tensor": [[5.53, 0, -0.23], [0, 5.9, 0], [-0.43, 0, 4.15]]}, {"site": "Cu", "mean": 0.77, "tensor": [[0.97, 0, 0.35], [0, 0.85, 0], [0.26, 0, 0.51]]}, {"site": "S1", "mean": -3.07, "tensor": [[-3.39, 0, -0.01], [0, -2.82, 0], [-0.14, 0, -3.02]]}, {"site": "S2", "mean": -2.66, "tensor": [[-3.53, 0, 0.59], [0, -2.39, 0], [0.61, 0, -2.05]]}, {"site": "S3", "mean": -3.26, "tensor": [[-2.3, 0, 0.45], [0, -3.83, 0], [0.41, 0, -3.64]]}, {"site": "S4", "mean": -2.96, "tensor": [[-2.48, 0, 0.47], [0, -3.35, 0], [0.38, 0, -3.06]]}, {"site": "S5", "mean": -2.63, "tensor": [[-3.26, 0, -0.3], [0, -2.95, 0], [-0.45, 0, -1.69]]}]}, "ground_state": {"method": "r²SCAN", "program": "dft", "energy_above_hull_meV_per_atom": 0, "magnetic_order": "none"}, "notes_on_the_results": {"notes": ["Where the gap without exact exchange is narrow or closed, as it is here, HSE06's electronic permittivity can be far off. In our test on PbS, as HSE06 relaxed it, it was 24% too low."]}, "run_times": {"this_property": ["HSE06 single point (36 atoms, 12 k-points): 75 s on 16 vCPUs (AMD EPYC).", "HSE06 DFPT permittivity and Born charges with their ground state (36 atoms, 12 k-points, further k-points of its own for the field's response): 14 min on 32 vCPUs (AMD EPYC).", "Together these used 7.9 vCPU-hours."]}}